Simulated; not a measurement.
{"formula": "CuHfF6", "space_group": "C2/m", "property": "magnetic ordering temperature, exchange couplings and magnons", "method": {"name": "r²SCAN+U (U = 3 eV on Cu) fit to collinear orders' energies, with a classical Monte Carlo", "program": "The DFT code and UppASD 6.0.2", "known_error": "Our tests had too few crystals with such spins to give its error."}, "notes": ["The couplings are from the energies of collinear orders, with the relaxed crystal held. 20 runs were made, in cells of up to 32 atoms. The k-meshes have 16 to 36 points.", "The Curie–Weiss temperature is much rougher than an ordering temperature, and can have the wrong sign where couplings compete.", "With the same couplings, quantum spins S would have mean-field and Curie–Weiss temperatures (S + 1)/S times as large as these classical ones.", "With a U the couplings and magnons may still be too strong. Classical spins order too low, which can hide that in the temperature.", "The values leave out spin–orbit coupling.", "The remaining notes are on the crystal's structure and ground state.", "In our tests on five chlorides and bromides, the gap in r²SCAN with a U was up to 1.5 eV too narrow. We have tested no fluoride, whose gap may be several eV too narrow.", "r²SCAN+U can choose the wrong magnetic order, or give one to a crystal that really has none."], "values": {"neel_temperature_K": null}, "structure": {"cell": {"a": 7.701, "b": 8.138, "c": 5.502, "beta": 133.75}, "sites": [["Cu", "2a", 0, 0, 0], ["Hf", "2b", 0, 0.5, 0], ["F", "4g", 0, 0.2558, 0], ["F", "4i", 0.1966, 0, 0.9083], ["F", "4i", 0.3008, 0, 0.5062]], "relaxed_in": "r²SCAN+U (U = 3 eV on Cu)", "starting_structure": "a calculated one, made by putting other elements into a structure from the Materials Project or the Crystallography Open Database and relaxing it with the learned potential PET-OMat"}, "ground_state": {"method": "r²SCAN+U", "program": "dft", "energy_above_hull_meV_per_atom": 37, "magnetic_order": "antiferromagnetic"}, "notes_on_the_results": {"notes": ["Without a U, this fit gave KCuF₃ five times its measured temperature, so with spins on Cu none of the figures below is given as a value.", "They are fitted to E = −Σ J e·e over pairs of unit vectors, so a positive J favours parallel spins. There are 7 couplings, out to 8.1 Å, which take in those of longer bonds. Of the couplings, 2 are too small to tell from none, and taken as none. The fit misses the energies by 0.00 meV per spin, where those energies span 0.99 meV per spin. The spins are Cu 1.0 μB, by the orders' net moments.", "The chief couplings in meV, each with the first atom's number of such neighbours and how their spins lie: Cu–Cu −0.01 (2 at 5.50 Å, parallel), −0.01 (2 at 5.57 Å, opposed), −0.45 (2 at 7.70 Å, opposed), −0.03 (2 at 7.95 Å, opposed), 0.00 (2 at 8.14 Å, opposed).", "All of one atom's couplings add up to: Cu +0.97 meV. In such a sum each counts as positive where it favours this order. In the model, parallel spins lie 0.99 meV per spin above this order, with the structure held.", "In the model this order is stable against every small turn, so no spiral, canting or other order lies lower.", "In a classical Monte Carlo (UppASD) it orders at 1.3 K, against 3.7 K in mean field. In one direction the order has next to no stiffness, so the Monte Carlo's figure depends much on the shape of the sample that was simulated, and isn't given as a value. The Curie–Weiss temperature is −3.9 K.", "Magnons, by UppASD's linear spin-wave theory without anisotropy: their band is 2.0 meV wide, and long waves travel at 2.2 km/s in the fastest direction and 0.25 in the slowest."]}, "run_times": {"this_property": ["r²SCAN+U single point, 10 runs (16 atoms, spin-polarised): from 21 s to 36 s (both of those: 32 k-points) on 4 vCPUs (AMD EPYC), summing to 4.7 min.", "r²SCAN+U single point, 10 runs (32 atoms, 16 k-points, spin-polarised): 13 to 20 s each on 16 vCPUs (AMD EPYC), summing to 2.7 min.", "UppASD, classical Heisenberg Monte Carlo temperature scan with the model's ground state and spin waves (2 spins and 10 couplings per cell, supercells of some thousands of spins): 22 s on 16 vCPUs (Intel Xeon).", "Together these used 68 vCPU-minutes."]}}